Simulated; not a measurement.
{"formula": "KGa(CO3)2", "space_group": "R-3", "property": "refractive index and optical absorption", "method": {"name": "r²SCAN by independent particles, moved to HSE06's gap, without excitons, local fields, phonons or spin–orbit coupling", "program": "dft", "known_error": "In our tests on 54 crystals with direct gaps over 1.2 eV, it missed the refractive index measured below the gap by 3% on average, while Abbe numbers were about a quarter too high, and absorption near the edge was often only half the measured."}, "notes": ["Local fields, which are strong in a molecule or a molecular ion, would lower the index most along its bonds, and can halve the birefringence, though they hardly changed a carbonate's.", "Coordinates of k are in the reciprocal axes of the conventional cell.", "The remaining notes are on the crystal's structure and ground state.", "The gap in r²SCAN is typically 20 to 30% too narrow, by our tests."], "values": {"refractive_index_at_long_wavelengths": 1.62, "electronic_permittivity": 2.63, "refractive_index_at_589_nm": 1.64, "refractive_index_at_589_nm_by_polarisation": {"across c": 1.69, "along c": 1.51}, "birefringence_at_long_wavelengths": 0.17, "birefringence_at_589_nm": 0.179, "abbe_number": 61, "onset_of_direct_absorption_at_1_per_μm_eV": 6.66, "onset_above_band_gap_eV": 0.75, "onset_of_direct_absorption_at_10_per_μm_eV": 6.95, "direct_absorption_at_589_nm_per_μm": 0, "efficiency_of_an_ideal_solar_cell_0.5_μm_thick_by_direct_absorption_percent": 0.0}, "structure": {"cell": {"a": 4.748, "c": 18.24}, "sites": [["K", "3a", 0, 0, 0], ["Ga", "3b", 0, 0, 0.5], ["C", "6c", 0, 0, 0.2268], ["O", "18f", 0.0419, 0.4238, 0.8958]], "relaxed_in": "r²SCAN", "starting_structure": "a guess, made by putting other elements into another crystal's structure, and relaxing or resizing it with learned potentials"}, "ground_state": {"method": "r²SCAN", "program": "dft", "energy_above_hull_meV_per_atom": 0, "magnetic_order": "none"}, "notes_on_the_results": {"notes": ["Every transition is moved up by 1.31 eV, which makes the least direct gap 6.66 eV, as in HSE06. The band gap in HSE06 is 5.91 eV, and without phonons nothing is absorbed between the two.", "The transition across r²SCAN's least direct gap, at a point near k = (0, 0.07, 1.33), is weak: its Kane energy 2|p|²/m is 0.18 eV, as a mean over polarisations (0.01 across c and 0.52 along c). The first transition at that point whose mean Kane energy is 1 eV or more lies 1.50 eV higher.", "Some polarisation reaches 1 per μm at 6.66 eV, and at 6.83 eV all of them do, a spread of 0.17 eV. By axis, it is first reached at 6.83 eV across c and 6.66 eV along c.", "Up to 14 eV, the mean ε₂, smoothed by 0.1 eV, has peaks of 3.6 at 9.2 eV, 1.6 at 10.1 eV, 1.2 at 11.7 eV and 2.4 at 13.5 eV.", "The onsets share the error of HSE06's gap. In our tests on crystals other than halides to which it gave 4 to 6 eV, HSE06 missed 14 measured band gaps by 0.4 eV on average, nearly always too narrow, and 28 edges of absorption by as much, either way."]}, "run_times": {"this_property": ["HSE06 single point with band energies (10 atoms, 49 k-points, bands at 4 k-points): 9 s on 16 vCPUs (AMD EPYC).", "r²SCAN single point with independent-particle optics (10 atoms, 196 k-points, 61 bands, k·p interpolation between the k-points): 20 s on 4 vCPUs (AMD EPYC).", "r²SCAN single point with independent-particle optics (10 atoms, 196 k-points, 1 k-point for the optics, 19 empty bands): 8 s on 4 vCPUs (AMD EPYC).", "Together these used 4.3 vCPU-minutes."]}}